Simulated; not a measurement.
{"formula": "Zr2Fe5SiB2", "space_group": "Pm", "property": "band gap", "method": {"name": "HSE06, without phonons or spin–orbit coupling", "program": "dft", "known_error": "In our tests HSE06 closed several narrow gaps, of up to 0.3 eV, and an optical one of 0.75 eV. A zero can also be false where the real crystal has a lower symmetry."}, "notes": ["The remaining notes are on the crystal's structure and ground state.", "r²SCAN puts the magnetic metals Cr, Fe and Co too low in energy beside many of their compounds, so one that has been made can seem unstable, most of all where that element is among its competing phases.", "r²SCAN can give a metal moments that are too large, or that the real one lacks, and can choose the wrong order."], "caution": "Some of these results are doubtful; see the notes after them.", "structure": {"cell": {"a": 8.59, "b": 3.05, "c": 8.78, "beta": 90.23}, "sites": [["Zr", "1a", 0, 0, 0], ["Zr", "1a", 0.1293, 0, 0.5106], ["Zr", "1a", 0.4912, 0, 0.163], ["Zr", "1a", 0.6291, 0, 0.6592], ["Fe", "1b", 0.0203, 0.5, 0.2617], ["Fe", "1b", 0.0907, 0.5, 0.7665], ["Fe", "1b", 0.2516, 0.5, 0.0497], ["Fe", "1b", 0.3056, 0.5, 0.3343], ["Fe", "1b", 0.3735, 0.5, 0.6194], ["Fe", "1b", 0.5347, 0.5, 0.9057], ["Fe", "1b", 0.5877, 0.5, 0.4021], ["Fe", "1b", 0.7573, 0.5, 0.1262], ["Fe", "1b", 0.8092, 0.5, 0.8373], ["Fe", "1b", 0.8718, 0.5, 0.5538], ["Si", "1a", 0.31, 0, 0.8328], ["Si", "1a", 0.8036, 0, 0.3483], ["B", "1a", 0.1944, 0, 0.211], ["B", "1a", 0.4249, 0, 0.4567], ["B", "1a", 0.6987, 0, 0.9612], ["B", "1a", 0.9274, 0, 0.7131]], "relaxed_in": "r²SCAN", "starting_structure": "a calculated one from the Alexandria database"}, "values": {"band_gap_eV": 0.0}, "ground_state": {"method": "r²SCAN", "program": "dft", "energy_above_hull_meV_per_atom": 229, "band_gap_eV": 0.0, "magnetic_order": "ferrimagnetic", "kind_of_order_is_decided_in_this_method": false}, "notes_on_the_results": {"notes": ["Neither spin has a gap at the Fermi level in HSE06.", "The moments change markedly in HSE06: one on Fe is 1.97 μB, against 0.97 μB in r²SCAN.", "In a metal a hybrid usually overstates the moments of d electrons, so the larger moment needn't be the right one.", "The remaining notes are on the crystal's structure and ground state.", "The crystal's relaxation began in space group P4/mbm with 20 atoms in the primitive cell, and didn't keep that symmetry.", "The magnetic order is undecided, since the lowest states are too close to rank with confidence."]}, "run_times": {"this_property": ["HSE06 single point with band energies (20 atoms, 72 k-points, bands at 12 k-points, spin-polarised): 2.9 min on 16 vCPUs (AMD EPYC).", "HSE06 single point (20 atoms, 72 k-points, spin-polarised): 2.1 min on 16 vCPUs (AMD EPYC).", "Together these used 79 vCPU-minutes."]}}